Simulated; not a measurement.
{"formula": "Ba2Re6S11", "space_group": "R-3c", "property": "electric field gradients and quadrupole couplings", "method": {"name": "r²SCAN", "program": "dft", "known_error": "In our tests on 74 crystals, 83 quadrupole couplings of various elements lay typically 10% from the measured ones, and within 25% four times in five, though small ones can be far off."}, "notes": ["The gradients are for atoms at rest. Vzz is the tensor's principal value of largest size. A coupling is the size of eQVzz/h, for the isotope's tabulated quadrupole moment Q (Stone, IAEA, INDC(NDS)-0833, 2021). A site's number counts its element's sites in the structure's order. The gradients are calculated with harder PAW data than usual, which can change the gradients at elements other than Re by about a tenth.", "Spin–orbit coupling is left out, which can move the gradients at and beside Re. In our tests it moved some heavy elements' by next to nothing, and Bi's in Bi₂Se₃ by over half.", "The remaining notes are on the crystal's structure and ground state.", "The gap in r²SCAN is typically 20 to 30% too narrow, by our tests.", "With spin–orbit coupling a gap in r²SCAN is usually too narrow, so it needn't be nearer the real one than the gap without."], "caution": "Some of these results are doubtful; see the notes after them.", "values": {"sites": {"Ba": {"Vzz_1e21_V_per_m2": -5.36, "asymmetry": 0.0, "isotope": "137Ba", "quadrupole_coupling_size_MHz": 30.6, "highest_NQR_line_MHz": 15.3}, "Re": {"Vzz_1e21_V_per_m2": 9.68, "asymmetry": 0.64, "Vzz_axis": "at right angles to c (towards a neighbouring S)", "isotope": "187Re", "quadrupole_coupling_size_MHz": 454, "highest_NQR_line_MHz": 127}, "S1": {"Vzz_1e21_V_per_m2": 0.91, "asymmetry": 0.0, "isotope": "33S", "quadrupole_coupling_size_MHz": 1.53, "highest_NQR_line_MHz": 0.764}, "S2": {"Vzz_1e21_V_per_m2": -11.4, "asymmetry": 0.83, "isotope": "33S", "quadrupole_coupling_size_MHz": 19.1, "highest_NQR_line_MHz": 10.6}, "S3": {"Vzz_1e21_V_per_m2": 1.2, "asymmetry": 0.19, "isotope": "33S", "quadrupole_coupling_size_MHz": 2.02, "highest_NQR_line_MHz": 1.01}}}, "structure": {"cell": {"a": 9.247, "c": 32.119}, "sites": [["Ba", "12c", 0, 0, 0.1884], ["Re", "36f", 0.0216, 0.1721, 0.4664], ["S", "12c", 0, 0, 0.0908], ["S", "18e", 0.7315, 0, 0.25], ["S", "36f", 0.0133, 0.3872, 0.1968]], "relaxed_in": "r²SCAN", "starting_structure": "a measured one from the Crystallography Open Database"}, "ground_state": {"method": "r²SCAN", "program": "dft", "energy_above_hull_meV_per_atom": 0, "magnetic_order": "none"}, "notes_on_the_results": {"notes": ["By Löwdin's projections, Re's d orbitals hold 5.81 electrons, and dxy + dx²−y² − (dxz + dyz)/2 − dz² is +0.03, with z along the axis of Vzz. These counts move charge from anions to cations, so they compare only between sites with like neighbours, and to about 0.03 electron. A positive imbalance makes Vzz more positive, but uneven p orbitals, which aren't counted, often outweigh it.", "Where the asymmetry is near 1, Vzz's sign and axis say little.", "The remaining notes are on the crystal's structure and ground state.", "The ground state's band edges weren't searched for again with spin–orbit coupling, so its gap with that may be too wide."]}, "run_times": {"this_property": ["r²SCAN single point with electric field gradients (38 atoms, 4×4×4 k-mesh, 800 eV cutoff): 76 s on 16 vCPUs (AMD EPYC).", "r²SCAN single point (38 atoms, 4×4×4 k-mesh): 26 s on 16 vCPUs (AMD EPYC).", "Together these used 27 vCPU-minutes."]}}